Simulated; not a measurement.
{"formula": "Ta2V4Ga3N3", "space_group": "C2/c", "property": "relaxed structure and formation energy", "method": {"name": "r²SCAN", "program": "dft", "known_error": "On magnetic metals in our tests, it missed measured formation enthalpies by 0.08 eV per atom and volumes by 2% on average. Its competing phases and elements may have used any of our builds. Put on one zero, their energies agreed within 0.13 meV per atom in nine of ten, but about one magnetic run in fifty ended in another state."}, "notes": ["A learned potential took the relaxation's first steps, and DFT finished it. No distortion of lower symmetry was looked for, except any that an order of spins or orbitals brings, so the crystal may be unstable against one.", "The values with spin–orbit coupling rest on a further run, with no atom moved and the spins started along c. All the others leave it out.", "The hull is built from a list of measured and predicted phases of these elements, in the same method. Most of those were relaxed by a learned potential and then loosely by DFT, which in a few left the potential's cell as it was.", "In our tests the cohesive energies of 22 transition metals missed by 0.4 eV per atom on average, and a compound carries its elements' errors in proportion.", "The states at the Fermi level are averaged over about 0.1 eV.", "A label such as V1 counts that element's sites, in the structure's order.", "The formation energy is relative to bcc Ta, bcc V, α-Ga and N₂ molecules.", "Our list of phases has no other structure of this formula, so none was compared."], "caution": "Some of these results are doubtful; see the notes after them.", "structure": {"cell": {"a": 8.977, "b": 5.185, "c": 13.1, "beta": 103.3}, "sites": [["Ta", "8f", 0.0512, 0.0848, 0.899], ["V", "8f", 0.1106, 0.4204, 0.0807], ["V", "8f", 0.2212, 0.415, 0.4192], ["Ga", "4e", 0, 0.5251, 0.25], ["Ga", "8f", 0.195, 0.1121, 0.2491], ["N", "4c", 0.25, 0.25, 0], ["N", "8f", 0.0806, 0.2416, 0.5]], "relaxed_in": "r²SCAN", "before_relaxation": {"source": "a calculated one from the Open Quantum Materials Database", "space_group": "C2/c", "cell": {"a": 8.99, "b": 5.197, "c": 13.079, "beta": 103.3}, "sites": [["Ta", "8f", 0.0519, 0.085, 0.8994], ["V", "8f", 0.1103, 0.4217, 0.0798], ["V", "8f", 0.2208, 0.4143, 0.4203], ["Ga", "4e", 0, 0.5253, 0.25], ["Ga", "8f", 0.1953, 0.1139, 0.2489], ["N", "4c", 0.25, 0.25, 0], ["N", "8f", 0.0808, 0.2427, 0.5]]}}, "values": {"formation_energy_eV_per_atom": -0.816, "energy_above_hull_meV_per_atom": 52, "cohesive_energy_eV_per_atom": 5.61, "band_gap_eV": 0.0, "states_at_fermi_level_per_eV_per_atom": 0.43, "unenhanced_sommerfeld_coefficient_mJ_per_K2_per_mol_of_atoms": 1.02, "density_g_per_cm3": 9.14, "volume_Å3_per_atom": 12.36, "magnetic_order": "antiferromagnetic", "kind_of_order_is_decided_in_this_method": true, "net_moment_μB_per_formula_unit": 0.0, "formation_energy_with_spin_orbit_eV_per_atom": -0.814, "band_gap_with_spin_orbit_eV": 0.0, "states_at_fermi_level_with_spin_orbit_per_eV_per_atom": 0.43, "dimensions_of_bonding": 3, "is_polar": false, "nearest_neighbours_Å": {"V–N": 2.02, "Ta–N": 2.13, "V–Ga": 2.68}, "neighbours": {"Ta": "3 N (2 at 2.13 and 1 at 2.14 Å), 3 Ga at 2.78 Å, 8 V at 2.89 to 3.04 Å and 1 Ta at 3.12 Å", "V1 and V2": "3 N at 2.02 to 2.03 Å, 5 V at 2.67 to 3.02 Å, 3 Ga at 2.68 to 2.69 Å and 4 Ta at 2.89 to 3.04 Å", "Ga1 and Ga2": "4 V at 2.68 to 2.69 Å, 4 Ga at 2.77 Å and 2 Ta at 2.78 Å", "N1 and N2": "4 V at 2.02 to 2.03 Å and 2 Ta at 2.13 to 2.14 Å [NV₄Ta₂ octahedron, angles 82 to 97°]"}, "lowest_mixture_of_other_formulas": [{"formula": "V2N", "space_group": "P-31m", "share_of_atoms": 0.365, "formation_energy_eV_per_atom": -1.094, "structure_is_from": "the Materials Project"}, {"formula": "V2Ga5", "space_group": "P4/mbm", "share_of_atoms": 0.314, "formation_energy_eV_per_atom": -0.305, "structure_is_from": "the Materials Project"}, {"formula": "TaN", "space_group": "P-62m", "share_of_atoms": 0.248, "formation_energy_eV_per_atom": -1.359, "structure_is_from": "the Materials Project"}, {"formula": "Ta10Ga6N", "space_group": "P-31m", "share_of_atoms": 0.073, "formation_energy_eV_per_atom": -0.487, "structure_is_by_analogy": true}], "energy_above_that_mixture_meV_per_atom": 52}, "notes_on_the_results": {"notes": ["Through its 3 N, Ta shares edges with 1 Ta and 2 V, and corners with 1 Ta (Ta–N–Ta 180°) and 8 V. Through its 3 N, each V shares edges with 1 Ta and 2 V, and corners with 4 Ta and 5 V (V–N–V 95 to 180°). That count leaves out Ga.", "Only some starts reach its moments, and DFT often gives such a metal moments that the real one lacks, so this one's may not be real."]}, "run_times": {"relaxation_and_ground_state": ["The learned potential PET-OMat, first guess at the structure, which DFT may not use (24 atoms): 7 s on 4 vCPUs (AMD EPYC).", "r²SCAN single point, 2 runs (24 atoms, 36 k-points, spin-polarised): 59 to 68 s each on 4 vCPUs (Intel Xeon).", "r²SCAN single point, 68 runs: from 6 s (24 atoms, 120 k-points, light settings) to 2.0 min (24 atoms, 300 k-points, spin-polarised) on 16 vCPUs, summing to 58 min.", "r²SCAN relaxation, 4 runs (24 atoms, 147 k-points): from 36 s (spin-polarised, 8 steps) to 2.2 min (spin-polarised, 6 steps) on 16 vCPUs, summing to 4.1 min.", "r²SCAN single point with band energies (24 atoms, 300 k-points, bands at 201 k-points, spin-polarised): 3.7 min on 16 vCPUs (Intel Xeon).", "r²SCAN single point with density of states (24 atoms, 72 k-points, 576-point k-mesh for the density of states, spin-polarised): 1.8 min on 16 vCPUs (Intel Xeon).", "r²SCAN+SOC single point with density of states (24 atoms, 72 k-points, 576-point k-mesh for the density of states): 2.8 min on 16 vCPUs (AMD EPYC).", "Together these used 19 vCPU-hours."]}}